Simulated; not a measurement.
{"formula": "Sr5CaTe6", "space_group": "C2/m", "property": "refractive index and optical absorption", "method": {"name": "r²SCAN with spin–orbit coupling, by independent particles, with the shift that would give HSE06's gap without the coupling, and without excitons, local fields or phonons", "program": "dft", "known_error": "In our tests it missed 15 measured gaps of compounds of Tl, Pb or Bi by 0.4 eV on average, mostly too low, and eight refractive indices were 4% too high."}, "notes": ["Each transition is smeared by 0.1 eV, which limits how well an onset is placed.", "The onsets share the error of HSE06's gap. In our tests on 150 semiconductors to which it gave 1 to 4 eV, HSE06 missed the measured gap by 0.3 eV on average, and was up to about 1 eV too narrow in ionic ones.", "The remaining notes are on the crystal's structure and ground state.", "The gap in r²SCAN+rVV10 is typically 20 to 30% too narrow, by our tests.", "With spin–orbit coupling a gap in r²SCAN+rVV10 is usually too narrow, so it needn't be nearer the real one than the gap without."], "caution": "Some of these results are doubtful; see the notes after them.", "values": {"refractive_index_at_long_wavelengths": 2.33, "electronic_permittivity": 5.42, "refractive_index_at_589_nm": 2.5, "birefringence_at_long_wavelengths": 0.0, "birefringence_at_589_nm": 0.0, "abbe_number": null, "onset_of_direct_absorption_at_1_per_μm_eV": 2.98, "onset_above_band_gap_eV": 0.84, "onset_of_direct_absorption_at_10_per_μm_eV": 3.3, "direct_absorption_at_589_nm_per_μm": 0, "efficiency_of_an_ideal_solar_cell_0.5_μm_thick_by_direct_absorption_percent": 3.5}, "structure": {"cell": {"a": 8.102, "b": 14.033, "c": 8.101, "beta": 109.48}, "sites": [["Sr", "2a", 0, 0, 0], ["Sr", "4g", 0, 0.3318, 0], ["Sr", "4h", 0, 0.1662, 0.5], ["Ca", "2d", 0, 0.5, 0.5], ["Te", "4i", 0.2561, 0, 0.7462], ["Te", "8j", 0.2449, 0.3368, 0.7455]], "relaxed_in": "r²SCAN+rVV10", "starting_structure": "a calculated one from the Alexandria database"}, "ground_state": {"method": "r²SCAN+rVV10", "program": "dft", "energy_above_hull_meV_per_atom": 6, "magnetic_order": "none"}, "notes_on_the_results": {"notes": ["Every transition is moved up by 0.36 eV, which without the coupling would make the least direct gap 3.04 eV, as in HSE06. The coupling narrows r²SCAN's least direct gap by 0.19 eV, to 2.50 eV, which the shift makes 2.86 eV. It narrows r²SCAN's band gap by 0.27 eV, and the same change turns the 2.42 eV in HSE06 into 2.14 eV.", "Up to 10 eV, the mean ε₂, smoothed, has a peak of 8.6 at 5.6 eV.", "The index rises by 0.1654 from 656 to 486 nm, for an Abbe number of 9.1, which doesn't count, since with phonons the crystal would absorb some of that light across its indirect gap.", "Sunlight (AM1.5G) offers 11.6 mA/cm² above the band gap of 2.14 eV, of which a film 500 nm thick on a mirror, with no reflection at its front, absorbs 2.1 by direct transitions. With only the radiative loss of a perfect absorber with that gap, a film's efficiency would be 3.5%. With so indirect a gap a real film also absorbs with a phonon's help, as silicon does, and could be far more efficient.", "Without the coupling, by the same functional and shift, absorption would reach 1 per μm at 3.18 eV, which is 0.76 eV above its band gap of 2.42 eV; the index at 589 nm would be 2.50; a film's efficiency would be 2.2%."]}, "run_times": {"this_property": ["r²SCAN single point, 2 runs (12 atoms): 16 s (3×3×3 k-mesh) and 33 s (96 k-points) on 4 vCPUs (AMD EPYC).", "r²SCAN single point with band energies, 2 runs (12 atoms, 3×3×3 k-mesh): 16 s (bands at 72 k-points) and 17 s (bands at 75 k-points) on 16 vCPUs (AMD EPYC).", "HSE06 single point with band energies (12 atoms, 3×3×3 k-mesh, bands at 5 k-points): 27 s on 16 vCPUs (AMD EPYC).", "r²SCAN+SOC single point with band energies (12 atoms, 3×3×3 k-mesh, with a search for the band edges over many further k-points): 20 s on 16 vCPUs (AMD EPYC).", "r²SCAN+SOC single point with independent-particle optics (12 atoms, 4×4×4 k-mesh, 8×8×8 k-mesh for the optics, 208 empty bands): 48 min on 16 vCPUs (AMD EPYC).", "r²SCAN single point with independent-particle optics (12 atoms, 4×4×4 k-mesh, 8×8×8 k-mesh for the optics, 104 empty bands): 2.5 min on 16 vCPUs (AMD EPYC).", "r²SCAN single point with independent-particle optics (12 atoms, 36 k-points, 104 empty bands): 13 min on 4 vCPUs (AMD EPYC).", "Together these used 15 vCPU-hours."]}}